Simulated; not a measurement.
{"formula": "Y2AuS", "space_group": "Cmcm", "property": "plasma frequency and Fermi velocity", "method": {"name": "r²SCAN", "program": "The DFT code and BoltzTraP2 26.3.1", "known_error": "In our tests on 28 metals, its plasma frequencies missed the measured ones by 13% in the median and were mostly too high, most of all in the magnets Fe and FeSn, at 1.7 and 2.6 times the measured."}, "notes": ["BoltzTraP2 interpolated the bands from 1368 irreducible k-points. The sums over the Fermi surface are at 300 K, without spin–orbit coupling. The plasma frequency is Drude's, unscreened. All electrons are taken to have one mean free path λ, which isn't calculated. Correlations that make electrons heavier are left out."], "values": {"plasma_frequency_eV": 3.54, "rms_fermi_velocity_1e5_m_per_s": 4.81, "resistivity_times_mean_free_path_1e-16_ohm_m2": 20.3, "lowest_plasma_frequency_eV": 1.91, "highest_plasma_frequency_eV": 4.22, "resistivity_times_mean_free_path_along_best_axis_1e-16_ohm_m2": 14.4, "resistivity_times_mean_free_path_along_worst_axis_1e-16_ohm_m2": 59.8}, "structure": {"cell": {"a": 3.923, "b": 22.583, "c": 4.119}, "sites": [["Y", "4c", 0, 0.0707, 0.25], ["Y", "4c", 0, 0.3142, 0.25], ["Au", "4c", 0, 0.4538, 0.25], ["S", "4c", 0, 0.1928, 0.25]], "relaxed_in": "r²SCAN", "starting_structure": "a calculated one from the Alexandria database"}, "ground_state": {"method": "r²SCAN", "program": "dft", "energy_above_hull_meV_per_atom": 5, "magnetic_order": "none"}, "notes_on_the_results": {"notes": ["The plasma frequency is 4.22 eV along a, 4.01 along c and 1.91 along b, with a root mean square of 3.54. On their own k-mesh, these sums have 0.47 states per eV and atom at the Fermi level.", "The resistivity times λ is 14.4 × 10⁻¹⁶ Ω m² along a, 16.1 along c and 59.8 along b, with a harmonic mean of 20.3."]}, "run_times": {"this_property": ["r²SCAN single point with band energies (8 atoms, 240 k-points, bands at 96 k-points): 22 s on 4 vCPUs (AMD EPYC).", "r²SCAN single point with band energies, 6 runs (8 atoms, 240 k-points): from 13 s (bands at 238 k-points) to 35 s (bands at 1,368 k-points) on 16 vCPUs (AMD EPYC), summing to 2.0 min.", "BoltzTraP2, band interpolation and Boltzmann transport, 4 runs (8 atoms, 5 bands): from 4 s (96 irreducible k-points) to 10 s (1,368 irreducible k-points) on 4 vCPUs (AMD EPYC), summing to 24 s.", "Together these used 35 vCPU-minutes."]}}